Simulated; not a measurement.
{"step": "CH3N(CH2)CH3* → N(CH3)2* + CH2*", "face": "Al₃Ta(110)", "about": "Part of a network of reactions for the thermal atomic layer deposition of Al3Ta on itself. The slab was cut from the crystal at rev-vdW-DF2's lattice (a = 3.846, c = 8.550 Å), and is 8.1 Å thick, with its lowest 57% of atoms held and Al outermost. In rev-vdW-DF2 it had the lowest surface energy of 23 endings of 9 low-index faces that aren't polar, each in its smallest cell, at chemical potentials midway between those of the film's equilibria with its two neighbouring solids. In rev-vdW-DF2's tests of this slab with Cl, CO and an adatom, a finer k-mesh than the energies' moved an energy of adsorption by up to 0.01 eV (0.7%), a wider cell (where the site was the same) by 0.01 eV (0.6%), and more held layers by 0.04 eV (2.3%), where the percentages are of those energies' mean size.", "method": "Plane-wave PAW DFT in our DFT code. rev-vdW-DF2 made the structures and vibrations, from starts that learned potentials proposed, and r²SCAN+rVV10, optB88-vdW and RPBE are single points on those structures. optB88-vdW is close kin to rev-vdW-DF2, so their agreement shows little, and RPBE has no dispersion, so it binds large fragments too weakly. A star marks what is adsorbed. Each fragment is alone in its cell on a clean face, where a film that grows is crowded and rough. Energies are electronic, with no zero-point energy unless they say so. The slab is Al66Ta18, with its lowest 48 atoms held, in a cell of 1.40 nm² by 25 Å, with a dipole correction. Its k-mesh is 2×2 shifted for structures and 3×3 for energies, which are extrapolated from a Gaussian smearing of 0.2 eV. Each energy had a search for lower electronic states. rev-vdW-DF2's also tested for a magnet, and the other methods have spin only where it found one. Wavenumbers are with the slab held still, so by the reduced mass the stretch of a bond to one of its atoms is too low, by up to about half where that atom is much the lighter. Reactants and products are each at their lowest found, and apart, from runs that aren't among those timed here. Atoms count as bonded within 1.22 times the sum of their covalent radii plus 0.1 Å, and hollows of different stacking aren't told apart.", "search": "The learned potential PET-MAD began 18 scans and 40 guesses with the bonds half made, and refined the lowest, which it also tried at 24 other places. Another learned potential climbed from 32 copies of the lowest tops. DFT tried 2 of the lowest paths, and a lower one may exist. Moves between sites and conformers are taken to be faster than the step. One calculator jumped between all these structures, which is the likely cause of any warning on its trajectory's energy.", "known_errors": ["Against 15 barriers of small molecules on Ru, Rh, Ir and NiAl, derived from measurements (three are those of functionals that match molecular beams, one of them RPBE), the mean absolute error was 0.41 eV (46% of the mean size) in rev-vdW-DF2, 0.50 (55%) in r²SCAN+rVV10, 0.35 (39%) in optB88-vdW and 0.16 (18%) in RPBE. On average rev-vdW-DF2 put the 7 from the gas 0.56 eV (77%) too low, the 5 splittings on the surface 0.29 eV (31%) too low and the 3 recombinations 0.28 eV (22%) too high. In rev-vdW-DF2, 29 differences between them of over 0.2 eV (0.87 on average) were 58% off, and 86% had the right sign. So rev-vdW-DF2 missed our pass mark (0.2 eV and 25%, with differences under 50% off and 85% right in sign). RPBE met it. Trends between faces are barely tested. No measured case had a halogen, a precursor or a large ligand, or was on Mo or a silicide.", "A random 162 steps were searched again on PET-MAD alone, about three times as hard and from another seed. In rev-vdW-DF2 its top was over 0.1 eV lower (about 14% of a typical barrier) in 24, and that much higher in 11. Only 10 of the lower ones were converged saddles that lead to the products, and those were at most 0.5 eV lower.", "As a test of the program alone, VASP made r²SCAN+rVV10 single points on the same structures for 1099 steps of smaller fragments without spin. Its barriers differed from our DFT code's by a mean 0.004 eV (0.6% of their mean size), and by at most 0.03."], "outcome": "The top is a saddle that was converged on DFT's forces, with a negative curvature along its mode. DFT relaxations from its two sides gave the structures before and after it. Those could stop at 0.05 eV/Å, so either may be a shelf and no true minimum.", "top_above_the_reactants_eV": {"rev-vdW-DF2": 1.6, "r²SCAN+rVV10": 1.72, "optB88-vdW": 1.54, "RPBE": 1.53, "range": "0.19 eV, 12% of their mean size (0.18 eV without RPBE)"}, "reaction_energy_eV": {"rev-vdW-DF2": -0.35, "r²SCAN+rVV10": -0.33, "optB88-vdW": -0.42, "RPBE": -0.38, "range": "0.09 eV, 24% of their mean size (0.09 eV without RPBE)", "signs": "agree"}, "rates": {"about": "By transition-state theory, at kT/h over the highest in free energy of the top and the two sides, with no tunnelling, diffusion or count of equivalent paths. Where two fragments meet, a constant is per site, and is to be multiplied by both coverages. The adsorbate's atoms vibrate harmonically on a rigid slab, with imaginary modes and those under 50 cm⁻¹ raised to that, which understates the entropy of what is loosely bound.", "°C": [200, 300, 400], "forward": {"rev-vdW-DF2_zero_point_change_to_the_top_eV": -0.15, "rev-vdW-DF2_prefactor_over_the_top_at_300_°C_per_s": "4.0e+13", "log10_rate_constant_per_s": {"rev-vdW-DF2": [-2.0, 0.8, 2.8], "r²SCAN+rVV10": [-3.3, -0.2, 1.9], "optB88-vdW": [-1.3, 1.4, 3.3], "RPBE": [-1.3, 1.4, 3.3], "range": [2.0, 1.6, 1.4], "range_without_RPBE": [2.0, 1.6, 1.4]}}, "backward": {"rev-vdW-DF2_zero_point_change_to_the_top_eV": -0.04, "rev-vdW-DF2_prefactor_over_the_top_at_300_°C_per_s": "2.1e+13", "log10_rate_constant_per_s": {"rev-vdW-DF2": [-7.1, -3.5, -1.0], "r²SCAN+rVV10": [-8.2, -4.4, -1.7], "optB88-vdW": [-7.2, -3.6, -1.0], "RPBE": [-6.8, -3.2, -0.7], "range": [1.4, 1.2, 1.0], "range_without_RPBE": [1.1, 0.9, 0.7]}}}, "in_rev-vdW-DF2": {"apart": {"CH3N(CH2)CH3*": "C to 1 Al; N to 1 Al", "CH2*": "C to 2 Al", "N(CH3)2*": "N to 2 Al"}, "along_the_path": {"before": {"eV_against_the_top_on_the_structures_mesh": -1.58, "parting_C1–N4_Å": 1.51, "bonded": "C to 1 Al; N to 1 Al"}, "top": {"eV_against_the_top_on_the_structures_mesh": 0.0, "parting_C1–N4_Å": 2.37, "bonded": "C to 2 Al; N to 1 Al"}, "after": {"eV_against_the_top_on_the_structures_mesh": -1.73, "parting_C1–N4_Å": 3.22, "bonded": "C to 2 Al; N to 2 Al"}}, "at_the_top": {"bonds_to_the_slab_Å": {"C1–Al(s)": [1.96, 2.43], "N4–Al(s)": [1.9]}, "own_bonds_Å": {"N4–C5": 1.45, "N4–C9": 1.45}, "bader_charge_e": -1.42, "bader_charges_e": {"C1": -0.92, "N4": -1.22, "C5": 0.33, "C9": 0.33}, "work_function_eV": {"clean": 4.01, "with_it": 3.79}, "largest_move_of_a_slab_atom_Å": 0.27, "wavenumbers_cm-1": "252i 64 89 146 159 192 224 242 258 269 472 491 545 696 822 921 1029 1056 1101 1150 1217 1306 1380 1399 1415 1427 1428 1448 2871 2874 2911 2916 2969 2978 2991 3059", "structure_Å": "C1 0.00 0.00 1.85; H2 -0.15 -0.98 2.32; H3 0.06 0.81 2.59; N4 -2.31 0.43 2.09; C5 -2.78 -0.68 2.89; H6 -3.82 -0.53 3.22; H7 -2.74 -1.61 2.31; H8 -2.16 -0.80 3.80; C9 -2.35 1.69 2.81; H10 -1.88 1.60 3.81; H11 -3.40 2.03 2.96; H12 -1.82 2.47 2.24; Al(s) 0.92 0.22 0.14; Al(s) -1.81 0.29 0.26"}}, "run_times": ["a search for a fragment's poses with the learned potential PET-MAD (96 atoms): 439 s on 16 vCPUs (AMD EPYC).", "a search for a step's saddles with the learned potential PET-MAD (96 atoms): 1,079 s on 16 vCPUs (AMD EPYC).", "rev-vdW-DF2 search for a saddle and its ends in our DFT code, with the learned potential PET-MAD choosing the steps (96 atoms): 521 s on 16 vCPUs (AMD EPYC).", "rev-vdW-DF2 relaxation of a slab in our DFT code (84 atoms): 35 s on 16 vCPUs (AMD EPYC).", "rev-vdW-DF2 single point on a slab in our DFT code, with a search for lower electronic states, 3 runs (84 to 96 atoms): 18 to 599 s each on 16 vCPUs (AMD EPYC, Intel Xeon).", "r²SCAN+rVV10 single point on a slab in our DFT code, with a search for lower electronic states, 2 runs (84 to 96 atoms): 126 to 164 s each on 16 vCPUs (AMD EPYC).", "optB88-vdW single point on a slab in our DFT code, with a search for lower electronic states, 2 runs (84 to 96 atoms): 29 to 75 s each on 16 vCPUs (AMD EPYC).", "RPBE single point on a slab in our DFT code, with a search for lower electronic states, 2 runs (84 to 96 atoms): 28 to 39 s each on 16 vCPUs (AMD EPYC).", "searches for saddles and their ends with a learned potential, and not DFT (96 atoms): 8 s on one shared H100.", "rev-vdW-DF2 force constants of an adsorbate by finite differences in our DFT code, 2 runs (96 atoms): 757 to 1,409 s each on 16 vCPUs (Intel Xeon)."]}